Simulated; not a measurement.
{"formula": "Hf6NbSn2", "space_group": "P-62m", "property": "electric field gradients and quadrupole couplings", "method": {"name": "r²SCAN", "program": "dft", "known_error": "In our tests on 74 crystals, 83 quadrupole couplings of various elements lay typically 10% from the measured ones, and within 25% four times in five, though small ones can be far off."}, "notes": ["The gradients are for atoms at rest. Vzz is the tensor's principal value of largest size. A coupling is the size of eQVzz/h, for the isotope's tabulated quadrupole moment Q (Stone, IAEA, INDC(NDS)-0833, 2021). A site's number counts its element's sites in the structure's order.", "Spin–orbit coupling is left out, which can move the gradients at and beside Hf and Sn. In our tests it moved some heavy elements' by next to nothing, and Bi's in Bi₂Se₃ by over half."], "caution": "Some of these results are doubtful; see the notes after them.", "values": {"sites": {"Hf1": {"Vzz_1e21_V_per_m2": -14.2, "asymmetry": 0.38, "isotope": "177Hf", "quadrupole_coupling_size_MHz": 1158, "highest_NQR_line_MHz": 244}, "Hf2": {"Vzz_1e21_V_per_m2": 4.19, "asymmetry": 0.02, "isotope": "177Hf", "quadrupole_coupling_size_MHz": 341, "highest_NQR_line_MHz": 73.1}, "Nb": {"Vzz_1e21_V_per_m2": 3.11, "asymmetry": 0.0, "Vzz_axis": "along c", "isotope": "93Nb", "quadrupole_coupling_size_MHz": 24.1, "highest_NQR_line_MHz": 4.02}, "Sn": {"Vzz_1e21_V_per_m2": 4.06, "asymmetry": 0.0}}}, "structure": {"cell": {"a": 7.668, "c": 3.893}, "sites": [["Hf", "3f", 0.3998, 0, 0], ["Hf", "3g", 0.7524, 0, 0.5], ["Nb", "1a", 0, 0, 0], ["Sn", "2d", "1/3", "2/3", 0.5]], "relaxed_in": "r²SCAN", "starting_structure": "a calculated one from the Alexandria database"}, "ground_state": {"method": "r²SCAN", "program": "dft", "energy_above_hull_meV_per_atom": 57, "magnetic_order": "none"}, "notes_on_the_results": {"notes": ["By Löwdin's projections, Nb's d orbitals hold 4.66 electrons, and dxy + dx²−y² − (dxz + dyz)/2 − dz² is −0.11, with z along the axis of Vzz. These counts move charge from anions to cations, so they compare only between sites with like neighbours, and to about 0.03 electron. A positive imbalance makes Vzz more positive, but uneven p orbitals, which aren't counted, often outweigh it.", "At Hf1, Hf2 and Sn, a coarser mesh of k-points may change the gradient by up to a quarter, or by 0.04 × 10²¹ V/m² where it is small."]}, "run_times": {"this_property": ["r²SCAN single point with electric field gradients (9 atoms, 2,541 k-points): 75 s on 16 vCPUs (Intel Xeon).", "r²SCAN single point with electric field gradients (9 atoms, 1,296 k-points): 2.9 min on 4 vCPUs (Intel Xeon).", "r²SCAN single point (9 atoms, 637 k-points): 1.7 min on 4 vCPUs (Intel Xeon).", "Together these used 38 vCPU-minutes."]}}